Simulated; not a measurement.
{"material": "amorphous Hf₃₁Y₂₉Zr₂₆Al₁₄ oxide", "nominal_atomic_percent": {"Al": 5.03, "Hf": 11.13, "O": 64.09, "Y": 10.41, "Zr": 9.34}, "how_its_cells_were_made": "The learned potential PET-MAD-S 1.6 cooled 6 melts of about 101 atoms (starting temperature 4400 to 4500 K) at 98 to 99 K/ps, with its pressure corrected to DFT's, to 45% of their starting temperature, and then to 300 K in a few ps. VASP, in r²SCAN+rVV10 without spin, then relaxed each glass's atoms and volume at 0 K. Springs kept the hot anions from pairing. So fast a quench leaves more disorder than a real glass has, and the composition may really crystallise or unmix.", "cells": 6, "density": {"method": "The volume that VASP's r²SCAN+rVV10 gave after the learned potential's quench.", "known_error": "It was 4% from the measured density (root mean square) in 45 oxide glasses and dense films.", "g_per_cm3": 6.41}, "thermal_conductivity": {"method": "Calculated by the harmonic theory of Allen and Feldman, in r²SCAN+rVV10 without spin, by our plane-wave PAW DFT code. That relaxed each cell's atoms again at its volume, to 0.003 eV/Å, and found its force constants by perturbation theory, at 500 eV and Γ. They were interpolated to 4×4×4 wavevectors, with the long-ranged forces of the Born charges. A mode's diffusivity sums its couplings to the others by the heat flux, and we gave that sum's delta function a Gaussian's standard deviation of 1.1 to 1.2 meV, which is four spacings of the lower half of the modes. The modes have Bose–Einstein statistics, and the structure is frozen at every temperature. Anharmonicity, the long free paths of sound waves, any electrons' heat and a film's interfaces are left out.", "known_error": "It usually reads low, and it failed its check on films. For about 55 bulk oxide glasses at room temperature, it gave a median 0.8 of the measured value, and 0.65 to 1.1 for eight in ten. About a quarter of those were measured as diffusivities, which we multiplied by our own heat capacities. For 19 oxide and nitride films the median was 0.8 too, but that range was 0.5 to 1.6, and it predicted the changes between one laboratory's films no better than assuming none. In–Zn and In–Ga–Zn oxides read 0.45 to 0.75, and no oxide of Hf or Zr could be checked. Other temperatures are nearly unchecked, and the cold values can be much lower still, as Si₃N₄'s was at 100 K.", "numerical_tests": "In tests on three to fourteen oxide cells each, other k-points, a higher cutoff or HSE06 moved the value at 300 K by under 2%. Twice the atoms moved Al₂O₃'s by 2%, and SiO₂'s by −1 ± 8%. VASP's force constants, with our own sum, agreed within 3% in two cells.", "at_300_k_w_per_m_k": 0.883, "its_standard_error_over_the_cells": 0.01, "by_cell_at_300_k_w_per_m_k": {"1": 0.84, "2": 0.875, "3": 0.912, "4": 0.878, "5": 0.917, "6": 0.878}, "thermal_diffusivity_at_300_k_mm2_per_s": 0.359, "by_temperature_w_per_m_k": {"100 K": 0.428, "150 K": 0.602, "200 K": 0.729, "250 K": 0.82, "300 K": 0.883, "400 K": 0.962, "500 K": 1.01, "600 K": 1.03}}, "minimum_thermal_conductivity": {"method": "Cahill and Pohl's formula, for comparison, with the speeds of sound from Voigt's averages of VASP's r²SCAN+rVV10 elastic constants. For those a learned potential proposed how the ions follow a strain.", "known_error": "For about 75 oxides and nitrides, the value at 300 K was a median 1.0 times the measured one, and 0.7 to 1.6 for eight in ten. Such cells' Young's moduli average about a fifth under the measured ones, so the speeds are probably a tenth low.", "longitudinal_and_transverse_speeds_km_per_s": [5.24, 2.73], "at_300_k_w_per_m_k": 0.97, "at_high_temperature_w_per_m_k": 1.1}, "thermodynamics": {"method": "Our harmonic sums over the same r²SCAN+rVV10 modes of our DFT code, at constant volume.", "known_error": "They weren't checked against measurements. They leave out anharmonicity, expansion, the glass transition and the configurational entropy.", "heat_capacity_j_per_g_k": {"100 K": 0.154, "150 K": 0.237, "200 K": 0.301, "250 K": 0.349, "300 K": 0.384, "400 K": 0.428, "500 K": 0.453, "600 K": 0.468}, "vibrational_entropy_at_300_k_j_per_k_and_mole_of_atoms": 19.5, "zero_point_energy_mev_per_atom": 68.2}, "vibrations": {"method": "Our sums over the same harmonic r²SCAN+rVV10 modes and Allen–Feldman diffusivities of our DFT code, with the cells pooled. A participation ratio is 1 where all atoms share a mode's energy equally.", "known_error": "They weren't checked against measurements. In four cells of various glasses, VASP's wavenumbers agreed within about 5 cm⁻¹ (root mean square). So small a cell describes the lowest band poorly, and overstates a localised mode's participation ratio.", "columns": ["per cent of the modes", "their mean diffusivity in mm²/s", "per cent of the conductivity at 300 K", "their mean participation ratio at Γ", "per cent of the infrared intensity at Γ, by the Born charges of every cell"], "by_wavenumber_per_cm": {"0 to 50": [1.4, 0.952, 4.8, 0.14, 0.2], "50 to 100": [6.5, 0.54, 12.7, 0.23, 0.8], "100 to 150": [9.5, 0.435, 14.8, 0.27, 1.7], "150 to 200": [9.1, 0.4, 12.6, 0.34, 3.9], "200 to 250": [8.9, 0.344, 10.2, 0.4, 7.7], "250 to 300": [8.0, 0.305, 7.8, 0.42, 9.8], "300 to 350": [8.0, 0.306, 7.4, 0.4, 14.8], "350 to 400": [7.2, 0.307, 6.3, 0.37, 12.3], "400 to 450": [7.2, 0.307, 5.8, 0.35, 10.7], "450 to 500": [6.8, 0.298, 5.0, 0.33, 10.0], "500 to 550": [6.5, 0.281, 4.1, 0.31, 8.7], "550 to 600": [5.0, 0.268, 2.7, 0.29, 6.4], "600 to 650": [4.2, 0.281, 2.1, 0.27, 4.1], "650 to 700": [3.8, 0.273, 1.7, 0.27, 2.6], "700 to 750": [3.5, 0.22, 1.1, 0.2, 2.6], "750 to 800": [2.6, 0.171, 0.6, 0.13, 1.9], "800 to 850": [1.3, 0.138, 0.2, 0.08, 1.3], "850 to 900": [0.5, 0.065, 0.0, 0.04, 0.6]}}, "dielectric_response": {"method": "Perturbation theory in r²SCAN+rVV10 by our DFT code, on a shifted 2×2×2 mesh, with the ions' part from the harmonic modes at Γ. One soft mode can dominate that part in a cell, so these are medians over every cell.", "known_error": "These weren't themselves checked against measurements. In 356 oxide cells both constants were a median 2% above those of a method in VASP, whose static constant erred by about 25% against measured oxides. That one was 1.6 to 1.8 times too high for five of nine films with much La or Zr, and only 0.4 to 0.6 of the four highest measured constants, those of Nb₂O₅, SrTa₂O₆, LaLuO₃ and a bismuth borate.", "electronic_dielectric_constant": 4.14, "static_dielectric_constant": 19.6, "mean_born_charges_e": {"Al": 2.95, "Hf": 4.84, "O": -2.41, "Y": 3.85, "Zr": 4.9}}, "run_times": ["r²SCAN+rVV10 relaxation, perturbation theory with a field and Allen–Feldman sums in our DFT code, 6 runs (98 to 103 atoms): 618 to 756 s each on 16 vCPUs (AMD EPYC)."]}